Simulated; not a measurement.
{"title": "B in place of Ga, by its depth in GaN(10-10)", "sort": "surface segregation", "process": "epitaxy on GaN from the vapour, or its doping, pretreatment or contamination", "equation": "B (deep) + Ga (shallow) → B (shallow) + Ga (deep)", "surface": "GaN(10-10): the unreconstructed m-plane. It is clean.", "series": [{"series": "surface segregation, as the dopant changes (its sublattice: cation sites; crystal: GaN; face: (10-10); cover: none)", "what_changes": "the dopant", "here": "B"}, {"series": "surface segregation, as the face changes (dopant: B; its sublattice: cation sites; crystal: GaN; cover: none)", "what_changes": "the face", "here": "(10-10)"}, {"series": "surface segregation, as the crystal changes (dopant: B; its sublattice: cation sites; face: (10-10); cover: none)", "what_changes": "the crystal", "here": "GaN"}], "method": {"slab": "The slab has 10 atomic layers, and was built at the bulk's r²SCAN+rVV10 lattice constants. Its lowest two layers are held, as is the underside's ending of H. The top's reconstruction and cover were chosen, and weren't tested against others. The dopant was relaxed from the lattice's sites. No other form, such as an interstitial, was searched for. For this record DFT relaxed all but the 48 held atoms of the slab's 176 (Ga₇₉BN₈₀H₁₆), in a periodic cell of 12.71 by 10.35 Å at 90° (1.32 nm²) that is 25 Å high.", "dft": "Plane-wave PAW DFT in our DFT code, with a cutoff of 510 eV (around which the plane waves fade out), a 2×2 mesh of k-points shifted from Γ by 0.5 and 0.5 of a step, Gaussian smearing of 0.02 eV and a dipole correction. Structures were converged on r²SCAN+rVV10's own forces, to 0.03 eV/Å unless a doubt says otherwise, by our optimiser, in which a learned potential only chooses the next point. Each energy is then a single point with a search for lower electronic states, magnetic ones included. The values in HSE06-D3(BJ), rev-vdW-DF2, RPBE and ωB97M-V are such single points on r²SCAN+rVV10's structures, and not those methods' own minima or saddles. RPBE has no dispersion term, so can put a state that dispersion binds, as it does a large adsorbed molecule, far too high.", "search": "Each slab was relaxed by DFT from the built lattice, with no search for rebuilt forms, so a lower form may exist."}, "known_errors": ["This sort of step missed our check against measurements. Against 6 measured segregation enthalpies on Si(001) and Ge(001), r²SCAN+rVV10 was off by 0.29 eV on average (53% of their mean size), and too low in 4. On the same structures the error was 0.30 eV (53%) in HSE06-D3(BJ), 0.26 eV (47%) in rev-vdW-DF2, 0.28 eV (51%) in RPBE. Of 9 differences over 0.3 eV between those cases, r²SCAN+rVV10 had the right sign in 8, and was off by 0.39 eV (72%) on average. The references are all one laboratory's, from growth that may not have reached equilibrium, and no compound was checked.", "On our structures, mostly of non-metals, VASP's single points repeated 133 of r²SCAN+rVV10's barriers to 0.008 eV on average (1% of their mean size), and 159 reaction energies to 0.012 eV (1%). A finer k-mesh moved such values by under 0.01 eV on average (under 1%), and by 0.17 eV at most.", "Segregation energies can depend more on the k-mesh than that average, where the dopant gives a carrier. A dopant can also give its carrier to the surface's own states, and its energy then needn't have levelled off by the deep reference's layer.", "Energies are electronic ones, extrapolated to no smearing, with no zero-point, thermal or entropy terms and no spin–orbit coupling. They hold for this slab and coverage, and the slab's size wasn't varied for this case."], "values": [{"quantity": "segregation energy to the top atomic layer", "definition": "The neutral slab's energy with the B atom there, less that with it in the sixth atomic layer, so it's negative where the shallower site is favoured. There is one B atom to 132 Å² of the face, so neither state is the dilute bulk's.", "eV": {"r²SCAN+rVV10": -1.85, "HSE06-D3(BJ)": -1.93, "rev-vdW-DF2": -1.71, "RPBE": -1.8, "ωB97M-V": -1.92}, "agreement": "The slab's 4 methods with dispersion agree on the sign, and span 0.22 eV, or 12% of r²SCAN+rVV10's value. RPBE, without dispersion, has the same sign as r²SCAN+rVV10."}, {"quantity": "segregation energy to the second atomic layer", "definition": "As for the value before, at this site.", "eV": {"r²SCAN+rVV10": -0.57, "HSE06-D3(BJ)": -0.63, "rev-vdW-DF2": -0.58, "RPBE": -0.59, "ωB97M-V": -0.59}, "agreement": "The slab's 4 methods with dispersion agree on the sign, and span 0.06 eV, or 11% of r²SCAN+rVV10's value. RPBE, without dispersion, has the same sign as r²SCAN+rVV10."}, {"quantity": "segregation energy to the third atomic layer", "definition": "As for the value before, at this site.", "eV": {"r²SCAN+rVV10": -0.07, "HSE06-D3(BJ)": -0.1, "rev-vdW-DF2": -0.07, "RPBE": -0.12, "ωB97M-V": -0.09}, "agreement": "The slab's 4 methods with dispersion agree on the sign, and span 0.03 eV. RPBE, without dispersion, has the same sign as r²SCAN+rVV10."}, {"quantity": "segregation energy to the fourth atomic layer", "definition": "As for the value before, at this site.", "eV": {"r²SCAN+rVV10": -0.09, "HSE06-D3(BJ)": -0.1, "rev-vdW-DF2": -0.08, "RPBE": -0.08, "ωB97M-V": -0.1}, "agreement": "The slab's 4 methods with dispersion agree on the sign, and span 0.02 eV. RPBE, without dispersion, has the same sign as r²SCAN+rVV10."}], "states": {"about": "All of these are r²SCAN+rVV10's, unless a key names another method. An atom's number is its place in the cell, and a bonded neighbour is any atom within about 1.3 times the sum of the covalent radii, which at a saddle can be a mere contact. A slab's gap and edges are those of the whole thin slab at its k-points, surface states and underside included, so they aren't the material's own. Those points omit Γ, so they can overstate even the slab's gap, and serve only to compare states. The dipole is the whole cell's, and is positive where its positive end is on top.", "each": [{"state": "B in the top atomic layer", "formula": "Ga₇₉BN₈₀H₁₆", "forms_relaxed_by_dft": 1, "bonded_neighbours_Å": {"B2": "N6 1.41, N23 1.56, N22 1.56"}, "bader_charges_e": {"B2": 2.22}, "gap_eV": {"r²SCAN+rVV10": 2.67, "HSE06-D3(BJ)": 3.51}, "band_edges_from_the_vacuum_eV": {"r²SCAN+rVV10": {"highest_filled": -5.99, "lowest_empty": -3.32}, "HSE06-D3(BJ)": {"highest_filled": -6.41, "lowest_empty": -2.9}}, "dipole_e_Å": 0.12, "positions_Å": "B2 4.77 2.72 18.83; N6 4.77 4.11 19.07; N22 3.43 1.98 18.52; N23 6.10 1.98 18.52"}, {"state": "B in the second atomic layer", "formula": "Ga₇₉BN₈₀H₁₆", "forms_relaxed_by_dft": 1, "bonded_neighbours_Å": {"B18": "N14 1.56, N13 1.56, N22 1.70, N46 1.73"}, "bader_charges_e": {"B18": 2.24}, "gap_eV": {"r²SCAN+rVV10": 2.58, "HSE06-D3(BJ)": 3.41}, "band_edges_from_the_vacuum_eV": {"r²SCAN+rVV10": {"highest_filled": -5.73, "lowest_empty": -3.16}, "HSE06-D3(BJ)": {"highest_filled": -6.13, "lowest_empty": -2.72}}, "dipole_e_Å": 0.23, "positions_Å": "N13 1.85 -0.56 19.06; N14 4.51 -0.56 19.06; B18 3.18 -0.06 18.41; N22 3.18 1.63 18.43; N46 3.18 -0.58 16.77"}, {"state": "B in the third atomic layer", "formula": "Ga₇₉BN₈₀H₁₆", "forms_relaxed_by_dft": 1, "bonded_neighbours_Å": {"B34": "N38 1.64, N54 1.65, N53 1.65, N22 1.70"}, "bader_charges_e": {"B34": 2.19}, "gap_eV": {"r²SCAN+rVV10": 2.68, "HSE06-D3(BJ)": 3.51}, "band_edges_from_the_vacuum_eV": {"r²SCAN+rVV10": {"highest_filled": -6.0, "lowest_empty": -3.31}, "HSE06-D3(BJ)": {"highest_filled": -6.4, "lowest_empty": -2.88}}, "dipole_e_Å": 0.1, "positions_Å": "N22 3.18 1.97 18.13; B34 3.18 2.59 16.54; N38 3.18 4.22 16.60; N53 1.81 2.01 15.82; N54 4.54 2.01 15.82"}, {"state": "B in the fourth atomic layer", "formula": "Ga₇₉BN₈₀H₁₆", "forms_relaxed_by_dft": 1, "bonded_neighbours_Å": {"B50": "N47 1.64, N46 1.64, N78 1.66, N54 1.69"}, "bader_charges_e": {"B50": 2.2}, "gap_eV": {"r²SCAN+rVV10": 2.7, "HSE06-D3(BJ)": 3.52}, "band_edges_from_the_vacuum_eV": {"r²SCAN+rVV10": {"highest_filled": -5.92, "lowest_empty": -3.22}, "HSE06-D3(BJ)": {"highest_filled": -6.31, "lowest_empty": -2.79}}, "dipole_e_Å": 0.17, "positions_Å": "N46 3.42 -0.57 16.47; N47 6.11 -0.57 16.47; B50 4.77 -0.04 15.71; N54 4.77 1.65 15.70; N78 4.77 -0.58 14.13"}, {"state": "B in the sixth atomic layer", "formula": "Ga₇₉BN₈₀H₁₆", "forms_relaxed_by_dft": 1, "bonded_neighbours_Å": {"B82": "N78 1.66, N77 1.66, N110 1.66, N86 1.68"}, "bader_charges_e": {"B82": 2.2}, "gap_eV": {"r²SCAN+rVV10": 2.7, "HSE06-D3(BJ)": 3.53}, "band_edges_from_the_vacuum_eV": {"r²SCAN+rVV10": {"highest_filled": -5.96, "lowest_empty": -3.25}, "HSE06-D3(BJ)": {"highest_filled": -6.36, "lowest_empty": -2.82}}, "dipole_e_Å": 0.16, "positions_Å": "N77 1.82 -0.57 13.73; N78 4.53 -0.57 13.73; B82 3.18 -0.03 12.94; N86 3.18 1.65 12.95; N110 3.18 -0.57 11.38"}]}, "run_times": ["r²SCAN+rVV10 relaxation in our DFT code, with the learned potential PET-MAD choosing the steps, 5 runs (176 atoms): 170 to 453 s each on 16 vCPUs (AMD EPYC, Intel Xeon).", "r²SCAN+rVV10 single point in our DFT code, with a search for lower electronic states, 5 runs (176 atoms): 179 to 440 s each on 16 vCPUs (AMD EPYC, Intel Xeon).", "rev-vdW-DF2 single point in our DFT code, with a search for lower electronic states, 5 runs (176 atoms): 141 to 333 s each on 16 vCPUs (AMD EPYC, Intel Xeon).", "RPBE single point in our DFT code, with a search for lower electronic states, 5 runs (176 atoms): 154 to 507 s each on 16 vCPUs (Intel Xeon).", "HSE06-D3(BJ) single point in our DFT code, with a search for lower electronic states, 5 runs (176 atoms): 606 to 1,582 s each on 32 vCPUs (AMD EPYC, AMD EPYC 9755).", "ωB97M-V single point in our DFT code, with a search for lower electronic states, 5 runs (176 atoms): 3,589 to 5,826 s each on 32 vCPUs (AMD EPYC 9755, Intel Xeon)."]}